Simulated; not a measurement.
{"formula": "CaZnSn", "space_group": "P6_3/mmc", "property": "Seebeck coefficient against doping and temperature", "of": {"carriers": "electrons"}, "method": {"name": "Boltzmann equation at a constant relaxation time, on r²SCAN's bands with spin–orbit coupling", "program": "The DFT code and BoltzTraP2 26.3.1", "known_error": "In our tests on six undoped semimetals at 300 K, it had the wrong sign in four, and missed the measured coefficients by 9 to 177 μV/K. In later tests with the DFT code on ScAs and WSi₂, whose bands overlap by over 1 eV, it had the right signs, and missed their small coefficients by up to 7 μV/K. Our only test on a doped crystal whose bands overlap by over 0.1 eV in r²SCAN was Cu₃SbSe₄, which is really a semiconductor, and there it missed measured coefficients by up to 340 μV/K. Our checks add no k-points between the lines that a note describes, so a value can occasionally be off by several times what they show, above all where many bands cross near an edge, as in a supercell."}, "notes": ["Each mass is that of one parabolic band with as many electrons and the same conductivity or Seebeck coefficient. Those are of the electrons alone, and count the undoped crystal's own among them.", "The values without an axis are for grains of all orientations side by side.", "While one sign of carrier conducts, the coefficient depends on how the relaxation time changes with energy, and not on its length. The second set of values has scattering in proportion to the density of states, which in doped crystals missed measurements by more, nearly always falling short, and sometimes had the wrong sign. Among undoped semimetals it had the measured sign in CoSi, NbP, NbAs, TaAs and ScAs, but on r²SCAN's bands not in Fe₂VAl.", "Doping only moves the Fermi level in the static crystal's bands, which is crude at 10²¹ per cm³. Phonon drag and polarons are left out, and whether the crystal can be so doped or so heated isn't calculated.", "The remaining notes are on the crystal's structure and ground state.", "A real form can lie above another if it is made at high pressure or temperature. DFT can also misrank two forms, as r²SCAN puts rutile above anatase, and hcp Co above bcc."], "caution": "Some of these results are doubtful; see the notes after them.", "values": {"net_doping_per_cm3": [1e+18, 1e+19, 1e+20, 1e+21], "seebeck_coefficient_microvolt_per_K": {"300 K": [-31, -32, -36, -45], "600 K": [-52, -53, -61, -78], "900 K": [-57, -58, -68, -96]}, "seebeck_coefficient_with_scattering_by_density_of_states_microvolt_per_K": {"300 K": [30, 30, 37, 8], "600 K": [52, 52, 54, 34], "900 K": [45, 45, 49, 47]}, "seebeck_coefficient_by_axis_microvolt_per_K": {"a": {"300 K": [-30, -30, -33, -34], "600 K": [-45, -46, -52, -61], "900 K": [-48, -49, -56, -77]}, "c": {"300 K": [-44, -46, -68, -95], "600 K": [-106, -109, -130, -148], "900 K": [-110, -113, -135, -165]}}, "conductivity_over_relaxation_time_1e18_per_ohm_m_s": {"300 K": [47, 47, 52, 96], "600 K": [48, 49, 53, 95], "900 K": [53, 54, 56, 94]}, "conductivity_over_relaxation_time_by_axis_1e18_per_ohm_m_s": {"a": {"300 K": [64, 65, 71, 120], "600 K": [65, 65, 70, 110], "900 K": [69, 69, 72, 110]}, "c": {"300 K": [12, 12, 14, 51], "600 K": [16, 16, 18, 57], "900 K": [23, 23, 25, 61]}}, "undoped_seebeck_coefficient_microvolt_per_K": {"300 K": -31, "600 K": -52, "900 K": -57}, "undoped_seebeck_coefficient_with_scattering_by_density_of_states_microvolt_per_K": {"300 K": 30, "600 K": 52, "900 K": 45}, "undoped_seebeck_coefficient_by_axis_microvolt_per_K": {"a": {"300 K": -30, "600 K": -45, "900 K": -48}, "c": {"300 K": -44, "600 K": -106, "900 K": -110}}, "undoped_conductivity_over_relaxation_time_1e18_per_ohm_m_s": {"300 K": 47, "600 K": 48, "900 K": 53}, "undoped_conductivity_over_relaxation_time_by_axis_1e18_per_ohm_m_s": {"a": {"300 K": 64, "600 K": 65, "900 K": 69}, "c": {"300 K": 12, "600 K": 16, "900 K": 23}}, "undoped_carriers_of_each_sign_per_cm3": {"300 K": 1.8e+20, "600 K": 2.2e+20, "900 K": 2.8e+20}, "fermi_level_above_the_conduction_band_bottom_eV": {"300 K": [0.11, 0.11, 0.14, 0.24], "600 K": [0.08, 0.08, 0.11, 0.22], "900 K": [0.05, 0.05, 0.07, 0.2]}, "conductivity_mass_in_electron_masses": {"300 K": [0.24, 0.24, 0.26, 0.38], "600 K": [0.3, 0.3, 0.31, 0.4], "900 K": [0.36, 0.36, 0.37, 0.43]}, "seebeck_mass_in_electron_masses": {"300 K": [1.1, 1.1, 1.2, 2.1], "600 K": [1.5, 1.5, 1.5, 2.1], "900 K": [1.7, 1.8, 1.8, 2.1]}, "highest_power_factor_over_relaxation_time_1e10_W_per_m_K2_s": {"300 K": 19, "600 K": 58, "900 K": 87}, "doping_at_that_power_factor_per_cm3": {"300 K": 1e+21, "600 K": 1e+21, "900 K": 1e+21}, "seebeck_coefficient_at_that_power_factor_microvolt_per_K": {"300 K": -45, "600 K": -78, "900 K": -96}, "overlap_of_these_bands_eV": 0.67}, "structure": {"cell": {"a": 4.538, "c": 8.436}, "sites": [["Ca", "2a", 0, 0, 0], ["Zn", "2c", "1/3", "2/3", 0.25], ["Sn", "2d", "1/3", "2/3", 0.75]], "relaxed_in": "r²SCAN", "starting_structure": "a calculated one from the Materials Project"}, "ground_state": {"method": "r²SCAN", "program": "dft", "energy_above_hull_meV_per_atom": 24, "magnetic_order": "none"}, "notes_on_the_results": {"notes": ["The undoped crystal's own electrons and holes change the coefficient by 10 μV/K or more up to 10²¹ per cm³ at 300 K, up to 10²¹ at 600 K and up to 10²¹ at 900 K, and the second set's often at heavier doping and lower temperature too. Those values hang on the overlap, and on giving electrons and holes the same relaxation time. r²SCAN can close a real gap. HSE06 gives these bands no gap.", "The bands have an overlap of 0.67 eV, against an overlap of 0.51 eV without spin–orbit coupling. A narrow gap or an overlap can change much with the method, and these results with it.", "Within 0.3 eV of their bottom, the conduction bands have minima at M (3 valleys) and at a point near k = (0.5, 0, 0.33) (6 valleys, 0.19 eV higher). Here k is in the reciprocal axes of the conventional cell. Valleys with a barrier of under 15 meV between them count as one. Where two bands cross, the interpolation can make the crossing look like a valley.", "The sums count the calculated bands' states within 1.2 eV of the band edges, with BoltzTraP2's limit on the Fermi function's argument (fd._FD_XMAX) set to 60. For the second set, our script finds the mean squared velocity at each energy in bins of 0.005 meV, on up to eight randomly shifted k-meshes.", "BoltzTraP2 interpolated the bands from 3,373 k-points that symmetry leaves distinct, and misses further points near the edges by about 2 meV. The crystal's lattice planes lie up to 8.4 Å apart, so each k-point near a band edge was put on a line of 20 across the zone, at right angles to those planes. As a check, the sums were repeated with lines of half as many, and with a Fourier series that is smoother from one line to the next, and on a coarser mesh of the interpolated bands, each time with other random shifts. That changes the given tables of Seebeck coefficients and conductivities by 4% or less, with a coefficient's size taken as at least 86 μV/K and at most 500.", "If the real crystal has a gap, even HSE06 may leave it too narrow or closed, since the structure was relaxed without one, which can move the bonds that set it.", "The undoped values hang on the overlap, and the coefficient above all on the assumption that electrons and holes have the same relaxation time. At 300, 600 and 900 K the two sets disagree even in its sign, so the bands alone don't settle it.", "The highest power factor is sought among the dopings of 10¹⁷ to 10²¹ per cm³ that give the coefficient the carriers' own sign, and leave the Fermi level within 0.5 eV of the overlap. At 300, 600 and 900 K it is still rising at one of those limits. At 300, 600 and 900 K its coefficient is under 100 μV/K in size, so the carriers' own conduction of heat would leave a poor thermoelectric.", "The remaining notes are on the crystal's structure and ground state.", "The crystal lies 24 meV per atom above another structure of this formula, a measured one (COD 1527393) in space group P6_3mc."]}, "run_times": {"this_property": ["r²SCAN+SOC single point with band energies, 4 runs (6 atoms, 405 k-points): from 10 s (bands at 30 k-points) to 32 s (bands at 244 k-points) on 16 vCPUs (AMD EPYC), summing to 87 s.", "r²SCAN+SOC single point with band energies, 11 runs (6 atoms, 405 k-points): from 2.0 min (bands at 248 k-points) to 4.3 min (bands at 247 k-points) on 4 vCPUs (Intel Xeon), summing to 35 min.", "BoltzTraP2, band interpolation and Boltzmann transport, 3 runs (6 atoms, 9 bands): from 3.3 min (2,808 irreducible k-points) to 4.9 min (3,373 irreducible k-points) on 16 vCPUs (AMD EPYC), summing to 12 min.", "BoltzTraP2, band interpolation and Boltzmann transport (6 atoms, 9 bands, 3,373 irreducible k-points): 2.1 min on 4 vCPUs (AMD EPYC).", "BoltzTraP2, band interpolation and search for valleys (6 atoms, 9 bands, 657 irreducible k-points): 30 s on 4 vCPUs (AMD EPYC).", "Together these used 6.1 vCPU-hours."]}}